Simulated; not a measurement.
{"formula": "Rb2ZnGeS4", "space_group": "Fddd", "property": "band gap", "method": {"name": "HSE06, without phonons or spin–orbit coupling, but for the values that name the coupling", "program": "dft", "known_error": "In our tests on crystals other than halides to which it gave 4 to 6 eV, HSE06 missed 14 measured band gaps by 0.4 eV on average, nearly always too narrow, and 28 edges of absorption by as much, either way."}, "structure": {"origin_choice": 2, "cell": {"a": 5.882, "b": 13.15, "c": 22.743}, "sites": [["Rb", "16g", 0.125, 0.125, 0.444], ["Zn", "8a", 0.125, 0.125, 0.125], ["Ge", "8b", 0.125, 0.125, 0.625], ["S", "32h", 0.107, 0.2812, 0.9297]], "relaxed_in": "r²SCAN+rVV10", "starting_structure": "a calculated one from the Alexandria database"}, "values": {"band_gap_eV": 4.03, "gap_type": "direct", "valence_top_at": "Γ", "conduction_bottom_at": "Γ", "least_direct_gap_eV": 4.03, "band_gap_with_spin_orbit_eV": 4.03}, "ground_state": {"method": "r²SCAN+rVV10", "program": "dft", "energy_above_hull_meV_per_atom": 13, "band_gap_eV": 3.27, "magnetic_order": "none"}, "notes_on_the_results": {"notes": ["Spin–orbit coupling doesn't change the gap in r²SCAN on this structure, and so is taken not to change HSE06's."]}, "run_times": {"this_property": ["HSE06 single point with band energies (16 atoms, 15 k-points, bands at 7 k-points): 40 s on 16 vCPUs (Intel Xeon).", "r²SCAN single point, 2 runs (16 atoms): 15 s (20 k-points) and 24 s (120 k-points) on 4 vCPUs (Intel Xeon).", "r²SCAN single point with band energies (16 atoms, 20 k-points, bands at 42 k-points): 6 s on 16 vCPUs (AMD EPYC).", "r²SCAN single point with band energies, 2 runs (16 atoms, 20 k-points): 25 s (bands at 20 k-points) and 26 s (bands at 15 k-points) on 4 vCPUs (Intel Xeon).", "r²SCAN+SOC single point with band energies (16 atoms, 20 k-points, with a search for the band edges over many further k-points): 17 s on 16 vCPUs (AMD EPYC).", "Together these used 23 vCPU-minutes.", "Of these, the runs added for a study of the band edges with spin–orbit coupling (methods run: r²SCAN, r²SCAN+SOC) used 12 vCPU-minutes.", "A calculation may also rest on runs that weren't added for it."]}}